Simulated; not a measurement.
{"formula": "Li3Ce2US6", "space_group": "C2/m", "property": "refractive index and optical absorption", "method": {"name": "r²SCAN by independent particles, moved to HSE06's gap, without excitons, local fields, phonons or spin–orbit coupling", "program": "dft", "known_error": "In our test on PbTe, whose gap spin–orbit coupling nearly closes, this method falsely made it a solar cell of 28% efficiency."}, "notes": ["Spin–orbit coupling, which is left out, splits a partly filled f shell, and may change the gap and this spectrum markedly.", "The onsets share the error of HSE06's gap. We have no test on such magnets, and in our tests on four magnetic dioxides of actinides HSE06 missed the measured gap by 0.3 eV on average.", "The remaining notes are on the crystal's structure and ground state.", "r²SCAN leaves the 4f electron of trivalent Ce at the Fermi level, which can make an insulator a metal. A partly filled 4f shell has several states in r²SCAN, and a calculation can end in one that is up to 0.1 eV per atom above the lowest.", "A partly filled 5f shell has several states in r²SCAN, and a calculation can end in one that is up to 0.1 eV per atom above the lowest, with another gap and another ranking of the magnetic orders.", "The ground state's moments on uranium are the spins alone, without the orbital moments that spin–orbit coupling brings. The real moments on uranium, and their order, may be quite different, or they may vanish.", "r²SCAN puts the filled 5f levels of uranium too high and the empty ones too low, so the real gap may be much wider than r²SCAN's.", "With spin–orbit coupling a gap in r²SCAN is usually too narrow, so it needn't be nearer the real one than the gap without.", "r²SCAN can choose the wrong magnetic order, or give one to a crystal that really has none."], "caution": "Some of these results are doubtful; see the notes after them.", "values": {"refractive_index_at_long_wavelengths": 2.75, "electronic_permittivity": 7.55, "refractive_index_at_589_nm": 2.17, "refractive_index_at_589_nm_by_polarisation": {"along b": 2.04, "along a": 2.09, "perpendicular to the ab plane": 2.39}, "birefringence_at_long_wavelengths": 0.605, "birefringence_at_589_nm": 0.35, "abbe_number": null, "onset_of_direct_absorption_at_1_per_μm_eV": 0.96, "onset_above_band_gap_eV": 0.0, "onset_of_direct_absorption_at_10_per_μm_eV": 1.12, "direct_absorption_at_589_nm_per_μm": 8.9, "efficiency_of_an_ideal_solar_cell_0.5_μm_thick_by_direct_absorption_percent": 30.8}, "structure": {"cell": {"a": 7.049, "b": 12.213, "c": 6.644, "beta": 110.66}, "sites": [["Li", "2a", 0, 0, 0], ["Li", "4g", 0, 0.3373, 0], ["Ce", "4h", 0, 0.167, 0.5], ["U", "2d", 0, 0.5, 0.5], ["S", "4i", 0.2565, 0, 0.7554], ["S", "8j", 0.2493, 0.336, 0.7563]], "relaxed_in": "r²SCAN", "starting_structure": "a calculated one from the Alexandria database"}, "ground_state": {"method": "r²SCAN", "program": "dft", "energy_above_hull_meV_per_atom": 44, "magnetic_order": "antiferromagnetic"}, "notes_on_the_results": {"notes": ["Spin–orbit coupling takes much of r²SCAN's gap, so this spectrum, which lacks it, may be far from the real one.", "Every transition is moved up by 0.60 eV, which makes the least direct gap 0.96 eV, as in HSE06. That is also its band gap.", "The transition across r²SCAN's least direct gap is weak: its Kane energy 2|p|²/m is 0.13 eV, as a mean over polarisations. The first transition at that point whose mean Kane energy is 1 eV or more lies 2.90 eV higher.", "Some polarisation reaches 1 per μm at 0.96 eV, and at 1.10 eV all of them do, a spread of 0.14 eV. The first polarisation lies along b and the last perpendicular to the ab plane, 90° apart.", "Up to 8 eV, the mean ε₂, smoothed by 0.1 eV, has peaks of 6.1 at 1.4 eV, 6.6 at 4.7 eV and 10 at 7.5 eV.", "Light of 589 nm lies above the direct gap, so the index there is the real part of a complex one, which we haven't tested and which can change fast with the wavelength. The mean index rises by 0.1685 from 656 to 486 nm, for an Abbe number of 6.9, which doesn't count, since the crystal absorbs at or near those wavelengths.", "Sunlight (AM1.5G) offers 50.2 mA/cm² above the band gap of 0.96 eV, of which a film 500 nm thick on a mirror, with no reflection at its front, absorbs 49.5. With only the radiative loss of a perfect absorber with that gap, a film's efficiency would be 30.8%. That is as uncertain as the absorption near the edge.", "The shift exceeds the gap that it corrects, so the strength of the absorption near the edge is uncertain. Where that absorption is strong, the index is uncertain too, even at long wavelengths. In a magnet one shift for all transitions is crude, and those within an ion's own shell, which colour many such crystals, are missing. With uranium, spin–orbit coupling could lower the edge by anything from almost nothing to about 1.2 eV, and no value from this spectrum is corrected for that. If p, d or f levels of uranium form a band edge, spin–orbit coupling mixes them, which can brighten a weak or forbidden transition, though not one that parity forbids, and can shrink the spread between polarisations. r²SCAN misplaces the f levels of Ce and uranium, so the transitions from or to them are unreliable."]}, "run_times": {"this_property": ["HSE06 single point with band energies, 2 runs (24 atoms, 18 k-points, spin-polarised): 66 min (bands at 6 k-points) and 73 min (bands at 1 k-point) on 16 vCPUs (Intel Xeon).", "HSE06 single point with band energies (24 atoms, 18 k-points, bands at 6 k-points, spin-polarised): 12 min on 32 vCPUs (Intel Xeon).", "PBEsol+U single point, 2 runs (24 atoms, 9 k-points, spin-polarised): 26 to 96 s each on 4 vCPUs (Intel Xeon).", "PBEsol+U search for the lowest filling of the orbitals (24 atoms, 9 k-points, spin-polarised, light settings): 4.8 min on 4 vCPUs (Intel Xeon).", "r²SCAN single point with independent-particle optics, 2 runs (24 atoms, 81 k-points, spin-polarised): 4.0 min (1 k-point for the optics, 102 empty bands) and 51 min (172 empty bands, k·p interpolation between the k-points) on 16 vCPUs (Intel Xeon).", "Together these used 59 vCPU-hours."]}}